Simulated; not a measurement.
{"capacitor": "A film of wurtzite AlN (0001), 8 cation planes thick, at the polar bulk's lattice, between Ti-ended TiN(111) electrodes, with 2/3 N added for each outermost cation at the top face", "model": "It's a periodic stack at 0 K, which starts as one domain with abrupt, coherent interfaces, though the search may move their outermost anions. One slab of the electrode joins the film's top to the next image's bottom, which shorts the capacitor. The cell's area is 25.0 Å², each plane has 3 of the film's cations, and the electrodes are strained onto it. Unless a change is named, the film starts stoichiometric, in whole bilayers. Polarisation is counted from the flat, layered form's, so it points to the metal-polar face.", "method": "Plane-wave PAW DFT in VASP 6.6.1 at 520 eV, with 6 irreducible k-points, Gaussian smearing of 0.15 eV and no spin. For each face the learned potential PET-MAD proposed structures, from a basin-hopping search of the registry and the outermost atoms' places, at one orientation of the electrode. Where it found several low ones, they were ranked by three DFT steps each, in a film of 6 cation planes whose middle was held as in the bulk. The whole stack's atoms and its third cell vector were then relaxed in r²SCAN+rVV10, with PET-MAD proposing the steps. Every other method is a single point on that structure. A barrier is the distance from the Fermi level to the film's band edge, extrapolated to its outermost cations along the straight line of the electrostatic potential at its middle's atoms, whose slope is the field. In a polar (001) fluorite that line is fitted with a tail from each face, which falls to 31% a plane, so its field is the one that the middle would have without the faces' distortions. r²SCAN+rVV10's edges are those of a crystal that repeats the film's middle, on a Γ-centred mesh and without spin–orbit coupling. Each other method's edges are those, moved by its difference from r²SCAN+rVV10 in the bulk. r²SCAN+rVV10, PBEsol, LDA and RPBE, whose gaps are too small, are each self-consistent in the whole stack, as is TASK, whose gap is wider. The values with HSE06's edges keep r²SCAN+rVV10's potential and Fermi level in the stack. The polarisation is the Berry phase of the crystal that repeats the middle, and the displacement field adds the electrons' response to the film's field, by PBEsol's optical permittivity. A layer's offset is null where it lacks a fifth or more of the bulk's anions. A contact is a pair within 1.2 times the sum of its covalent radii, and isn't a bond where anions lie between two metals.", "known_errors": "These ideal interfaces miss our marks against measured ones, which are rough, oxidised and full of defects. Our 52 barriers with HSE06's edges are a mean of 0.6 eV (28%) off, counting three that we couldn't calculate as wholly wrong, and their changes between electrodes 0.47 eV (94%), with 71% of signs right. In GaN the Fermi level always came out too near the valence band, by up to 1.2 eV. In our own tests, HSE06 in the whole stack differed from its edges alone by a mean of 0.15 eV, and by up to 0.7 (25%). An electrode twice as thick moved two stacks' barriers by up to 0.07 eV (3%), and Quantum ESPRESSO matched VASP's PBEsol barriers to a mean of 0.01 eV (under 1%). The barriers' changes on switching also miss our mark. Eight are a mean of 0.7 eV (130%) from measured ones, which is worse than guessing no change. SrRuO₃'s screening length on BaTiO₃ is 2.1 and 3.4 times two measured ones. An electrode twice as thick moved two stacks' changes by 0.05 eV (14 and 10%). The four built-in voltages that we checked against measurements were a mean of 1.3 V (about 190%) off, and two had the wrong sign. These energies have no measured values to be checked against. Faces of nearly the same energy can have very different barriers, and the search can miss a lower one. Between HfO₂, Hf₀.₅Zr₀.₅O₂ and ZrO₂ on one electrode, beyond the usual shift between those films, 30% of the barriers differed by over 0.25 eV (14% of their mean), and the worst by 2.5 eV, which can reverse the change on switching. So such a difference may come from the face that was found, and not from the film or electrode.", "numerical_checks": {"polarised_upwards": "The relaxation took 5 DFT points, and left a largest force of 0.020 eV/Å. A single point with spin kept some moments, but changed the energy by under 0.005 eV a cell, which is too little to tell whether the stack is magnetic. A finer k-mesh moves PBEsol's barriers by up to 0.007 eV (0.2% of its gap), and the voltage across the film from 0.763 to 0.754 V (by 1%).", "polarised_downwards": "The relaxation took 4 DFT points, and left a largest force of 0.028 eV/Å. A single point with spin ended with no moment over 0.05 µB. A finer k-mesh moves PBEsol's barriers by up to 0.007 eV (0.2% of its gap), and the voltage across the film from 0.568 to 0.562 V (by 1%)."}, "doubts": ["In the capacitor that it's compared with, spin moves r²SCAN+rVV10's barriers by up to 0.138 eV (2.8% of its gap), and the voltage across the film from 0.364 to 0.239 V (by 35%)."], "the_film's_bulk": {"lattice": "stress-free", "atoms_in_its_cell": 4, "that_cell's_r²SCAN+rVV10_edges_A": [3.101, 3.101, 4.968], "angles_deg": [90.0, 90.0, 120.0], "gaps_eV": {"r²SCAN+rVV10": 4.93, "PBEsol": 4.22, "LDA": 4.32, "RPBE": 4.34, "TASK": 6.01, "HSE06": 5.67}, "the_polar_phase's_r²SCAN+rVV10_polarisation_across_the_film_uC_per_cm2": 135.2, "its_PBEsol_optical_permittivity": 4.7}, "the_electrodes": {"crystal": "rock-salt TiN", "face": "Ti-ended TiN(111)", "r²SCAN+rVV10_bulk_a_b_c_A": [4.222, 4.222, 4.222], "principal_strains_to_fit_the_film_percent": [3.9, 3.9], "atomic_planes": 7, "atoms_in_its_first_plane": {"Ti": 3}}, "on_switching": {"about": "Each polarity has its own lowest interfaces, so these include any change in their bonding or registry, which a real electrode may not follow. The effective screening length is ε₀ times the barrier's change over the displacement field's, and is negative where that bonding outweighs the imperfect screening.", "the_bottom_electrode": {"electron_barrier_with_the_polarisation_pointing_away_less_towards_it_eV": {"r²SCAN+rVV10": -0.42, "PBEsol": -0.3, "LDA": -0.27, "RPBE": -0.36, "TASK": -0.6, "the_methods_agree_in_sign": "yes", "PBEsol_on_a_finer_k-mesh": -0.31}, "r²SCAN+rVV10_effective_screening_length_A": -0.014}, "the_top_electrode": {"electron_barrier_with_the_polarisation_pointing_away_less_towards_it_eV": {"r²SCAN+rVV10": 0.19, "PBEsol": 0.11, "LDA": 0.11, "RPBE": 0.12, "TASK": 0.24, "the_methods_agree_in_sign": "yes", "PBEsol_on_a_finer_k-mesh": 0.12}, "r²SCAN+rVV10_effective_screening_length_A": 0.006}, "built-in_voltage_as_the_top's_electron_barrier_less_the_bottom's_interpolated_to_no_displacement_field_V": {"r²SCAN+rVV10": 0.72, "PBEsol": 0.66, "LDA": 0.67, "RPBE": 0.66, "TASK": 0.78, "the_methods_agree_in_sign": "yes"}, "mean_of_the_two_electron_barriers_upwards_less_downwards_eV": {"r²SCAN+rVV10": -0.3, "PBEsol": -0.2, "LDA": -0.19, "RPBE": -0.24, "TASK": -0.42, "the_methods_agree_in_sign": "yes"}, "energy_polarised_upwards_less_downwards_J_per_m2": {"r²SCAN+rVV10": -3.34, "PBEsol": -3.32, "LDA": -3.69, "RPBE": -2.53, "the_methods_agree_in_sign": "yes", "PBEsol_on_a_finer_k-mesh": -3.31}, "r²SCAN+rVV10_voltage_on_the_top_electrode_that_would_make_both_equally_stable_to_first_order_V": 1.23}, "what_the_change_does": {"about": "These are against the same capacitor with no change. The changed face was searched afresh, so they include any change in its reconstruction or registry, which can outweigh a small change's own effect. The N comes from N₂ at 0 K, with no zero-point energy or correction of the molecule's binding.", "without_the_change": "It stays polar, with 101% of the bulk's polarisation across its middle.", "polarised_upwards": {"outcome": "It stays polar, with 102% of the bulk's polarisation across its middle.", "shift_of_the_top's_electron_barrier_eV": {"r²SCAN+rVV10": 0.46, "PBEsol": 0.48, "LDA": 0.49, "RPBE": 0.45, "TASK": 0.43, "the_methods_agree_in_sign": "yes"}, "energy_of_the_change_eV_for_each_atom_added": {"r²SCAN+rVV10": -2.84, "PBEsol": -2.43, "LDA": -2.82, "RPBE": -1.96, "the_methods_agree_in_sign": "yes", "PBEsol_on_a_finer_k-mesh": -2.43, "r²SCAN+rVV10_with_spin": -2.84}}, "polarised_downwards": {"outcome": "It stays polar, with 99% of the bulk's polarisation across its middle.", "shift_of_the_top's_electron_barrier_eV": {"r²SCAN+rVV10": 1.01, "PBEsol": 0.85, "LDA": 0.85, "RPBE": 0.89, "TASK": 1.19, "the_methods_agree_in_sign": "yes"}, "energy_of_the_change_eV_for_each_atom_added": {"r²SCAN+rVV10": -0.24, "PBEsol": 0.15, "LDA": 0.06, "RPBE": 0.01, "the_methods_agree_in_sign": "no", "PBEsol_on_a_finer_k-mesh": 0.15, "r²SCAN+rVV10_with_spin": -0.24}}}, "polarised_upwards": {"outcome": "It stays polar, with 102% of the bulk's polarisation across its middle.", "between_the_outermost_cation_planes_A": 17.43, "barriers_at_the_bottom_and_top_eV": {"HSE06's edges on r²SCAN+rVV10's line-up": {"for_electrons": [2.21, 3.05], "for_holes": [3.48, 2.64]}, "r²SCAN+rVV10": {"for_electrons": [2.12, 2.96], "for_holes": [2.83, 1.99]}, "PBEsol": {"for_electrons": [1.81, 2.57], "for_holes": [2.43, 1.67]}, "LDA": {"for_electrons": [1.93, 2.69], "for_holes": [2.41, 1.66]}, "RPBE": {"for_electrons": [1.85, 2.63], "for_holes": [2.51, 1.73]}, "TASK": {"for_electrons": [2.73, 3.7], "for_holes": [3.3, 2.33]}, "PBEsol_on_a_finer_k-mesh": {"for_electrons": [1.81, 2.57], "for_holes": [2.43, 1.67]}}, "upward_field_in_the_film_MV_per_cm": {"r²SCAN+rVV10": 4.8, "PBEsol": 4.4, "LDA": 4.3, "RPBE": 4.5, "TASK": 5.5}, "r²SCAN+rVV10_in_the_middle": {"upward_polarisation_of_its_structure_at_no_field_uC_per_cm2": 137.4, "upward_displacement_field_uC_per_cm2": 139.4, "strain_across_the_film_percent": 0.2}, "r²SCAN+rVV10_cation_planes_from_the_bottom": {"height_A": [0.0, 2.49, 4.97, 7.46, 9.95, 12.44, 14.93, 17.43], "cations'_offset_above_their_layer's_anions_A": [0.59, 0.6, 0.6, 0.6, 0.6, 0.6, 0.6, 0.61], "that_offset_in_the_bulk_A": [0.59, 0.59, 0.59, 0.59, 0.59, 0.59, 0.59, 0.59], "states_at_the_Fermi_level_per_eV_and_cation": [0.016, 0.001, 0.00014, 1.6e-05, 1.5e-05, 9.4e-05, 0.00072, 0.0072], "cations'_mean_Bader_charge_e": [2.39, 2.4, 2.4, 2.4, 2.4, 2.4, 2.4, 2.14]}, "r²SCAN+rVV10_interfaces": {"bottom": {"outermost_cations_to_the_electrode's_first_plane_A": 2.62, "that_plane's_buckling_A": 0.01, "outermost_non-metals'_heights_beyond_those_cations_A": {"N": [0.59, 0.59, 0.59]}, "contacts_from_the_film_to_the_electrode": [{"pair": "N–Ti", "per_nm2": 12.0, "shortest_and_mean_A": [2.03, 2.03]}, {"pair": "Al–Ti", "per_nm2": 36.0, "shortest_and_mean_A": [3.16, 3.17]}], "Bader_charge_of_the_electrode's_nearer_half_e_per_nm2": 5.3, "outermost_non-metals'_mean_Bader_charges_e": {"N": -2.27}, "search": "PET-MAD relaxed 192 structures, and DFT tried 3. In J/m² over the chosen one they had 0.00, 0.07, 0.15 in r²SCAN+rVV10, roughly, and 0.00, 0.03, 0.15 on PET-MAD."}, "top": {"outermost_cations_to_the_electrode's_first_plane_A": 2.88, "that_plane's_buckling_A": 0.0, "outermost_non-metals'_heights_beyond_those_cations_A": {"N": [-0.61, -0.61, -0.61, 1.84, 1.84]}, "contacts_from_the_film_to_the_electrode": [{"pair": "N–Ti", "per_nm2": 24.0, "shortest_and_mean_A": [2.01, 2.01]}, {"pair": "Al–Ti", "per_nm2": 8.0, "shortest_and_mean_A": [3.37, 3.37]}], "Bader_charge_of_the_electrode's_nearer_half_e_per_nm2": 10.56, "outermost_non-metals'_mean_Bader_charges_e": {"N": -2.15}, "search": "PET-MAD relaxed 192 structures, and DFT tried 3. In J/m² over the chosen one they had 0.00, 0.01, 0.14 in r²SCAN+rVV10, roughly, and 0.00, 0.01, 0.10 on PET-MAD."}}, "r²SCAN+rVV10_structure": {"formula": "N35Al24Ti12", "cell_A": [[0.0, 5.371, 0.0], [-4.651, 2.685, 0.0], [1.551, 0.895, 29.927]], "atoms_x_y_z_A": "Ti -1.54 4.48 -4.88; Ti -3.11 7.16 -4.87; Ti 0.00 1.78 -4.86; N 0.00 0.01 -3.63; N -1.55 2.68 -3.63; N -3.11 5.37 -3.63; Ti -1.56 6.26 -2.62; Ti 0.00 3.60 -2.62; Ti -3.09 3.58 -2.62; N -1.55 0.90 -0.59; N -3.10 3.58 -0.59; N 0.00 3.58 -0.59; Al 0.00 0.00 0.00; Al -1.55 2.69 0.00; Al -3.10 5.37 0.00; N 0.00 0.00 1.89; N -1.55 2.69 1.89; N -3.10 5.37 1.89; Al -3.10 3.58 2.48; Al -1.55 0.90 2.49; Al 0.00 3.58 2.49; N -1.55 0.90 4.37; N -3.10 3.58 4.37; N 0.00 3.58 4.37; Al 0.00 0.00 4.97; Al -1.55 2.69 4.97; Al -3.10 5.37 4.97; N 0.00 0.00 6.86; N -1.55 2.69 6.86; N -3.10 5.37 6.86; Al -1.55 0.90 7.46; Al -3.10 3.58 7.46; Al 0.00 3.58 7.46; N -1.55 0.90 9.35; N -3.10 3.58 9.35; N 0.00 3.58 9.35; Al 0.00 0.00 9.95; Al -1.55 2.69 9.95; Al -3.10 5.37 9.95; N 0.00 0.00 11.84; N -1.55 2.69 11.84; N -3.10 5.37 11.84; Al -1.55 0.90 12.44; Al -3.10 3.58 12.44; Al -4.65 6.27 12.44; N -3.10 3.58 14.32; N -1.55 0.90 14.34; N 0.00 3.58 14.34; Al -4.65 2.69 14.93; Al -1.56 2.69 14.93; Al -3.10 5.36 14.93; N -4.64 2.69 16.82; N -1.56 2.69 16.82; N -3.10 5.36 16.82; Al -1.55 0.90 17.41; Al 0.00 3.58 17.41; Al -3.10 3.58 17.47; N -1.55 6.26 19.27; N 0.00 3.58 19.27; Ti -3.10 7.03 20.30; Ti -0.11 1.85 20.31; Ti -1.44 4.53 20.31; N -1.55 2.68 21.48; N 0.00 5.37 21.48; N -3.10 5.37 21.48; Ti -3.10 3.58 22.65; Ti -4.65 6.26 22.71; Ti -1.55 6.26 22.71; N -3.10 1.80 23.87; N -4.65 4.47 23.87; N -1.55 4.47 23.87"}}, "polarised_downwards": {"outcome": "It stays polar, with 99% of the bulk's polarisation across its middle.", "between_the_outermost_cation_planes_A": 17.4, "barriers_at_the_bottom_and_top_eV": {"HSE06's edges on r²SCAN+rVV10's line-up": {"for_electrons": [2.63, 3.23], "for_holes": [3.02, 2.42]}, "r²SCAN+rVV10": {"for_electrons": [2.53, 3.14], "for_holes": [2.38, 1.77]}, "PBEsol": {"for_electrons": [2.11, 2.68], "for_holes": [2.09, 1.52]}, "LDA": {"for_electrons": [2.21, 2.8], "for_holes": [2.1, 1.51]}, "RPBE": {"for_electrons": [2.2, 2.75], "for_holes": [2.12, 1.57]}, "TASK": {"for_electrons": [3.33, 3.93], "for_holes": [2.66, 2.06]}, "PBEsol_on_a_finer_k-mesh": {"for_electrons": [2.12, 2.68], "for_holes": [2.08, 1.52]}}, "upward_field_in_the_film_MV_per_cm": {"r²SCAN+rVV10": 3.5, "PBEsol": 3.3, "LDA": 3.4, "RPBE": 3.2, "TASK": 3.5}, "r²SCAN+rVV10_in_the_middle": {"upward_polarisation_of_its_structure_at_no_field_uC_per_cm2": -133.4, "upward_displacement_field_uC_per_cm2": -131.9, "strain_across_the_film_percent": -0.2}, "r²SCAN+rVV10_cation_planes_from_the_bottom": {"height_A": [0.0, 2.53, 5.01, 7.49, 9.97, 12.45, 14.93, 17.4], "cations'_offset_above_their_layer's_anions_A": [-0.62, -0.58, -0.58, -0.58, -0.58, -0.58, -0.57, -0.59], "that_offset_in_the_bulk_A": [-0.59, -0.59, -0.59, -0.59, -0.59, -0.59, -0.59, -0.59], "states_at_the_Fermi_level_per_eV_and_cation": [0.0058, 0.002, 0.00017, 2.8e-05, 4.2e-06, 1.5e-05, 0.00011, 0.00072], "cations'_mean_Bader_charge_e": [1.48, 2.39, 2.4, 2.4, 2.4, 2.4, 2.4, 2.39]}, "r²SCAN+rVV10_interfaces": {"bottom": {"outermost_cations_to_the_electrode's_first_plane_A": 2.26, "that_plane's_buckling_A": 0.05, "outermost_non-metals'_heights_beyond_those_cations_A": {"N": [-0.63, -0.62, -0.6]}, "contacts_from_the_film_to_the_electrode": [{"pair": "Al–Ti", "per_nm2": 36.0, "shortest_and_mean_A": [2.86, 2.88]}], "the_film_is_reconstructed_here": "Its outermost cations lie up to 1.8 Å from the bulk's sites.", "Bader_charge_of_the_electrode's_nearer_half_e_per_nm2": 4.66, "outermost_non-metals'_mean_Bader_charges_e": {"N": -2.41}, "search": "PET-MAD relaxed 192 structures, and DFT tried 2. In J/m² over the chosen one they had 0.00, 0.13 in r²SCAN+rVV10, roughly, and 0.00, 0.27 on PET-MAD."}, "top": {"outermost_cations_to_the_electrode's_first_plane_A": 3.66, "that_plane's_buckling_A": 2.68, "outermost_non-metals'_heights_beyond_those_cations_A": {"N": [0.52, 0.6, 0.67, 3.31, 3.35]}, "contacts_from_the_film_to_the_electrode": [{"pair": "N–Ti", "per_nm2": 36.0, "shortest_and_mean_A": [1.84, 1.99]}, {"pair": "Al–Ti", "per_nm2": 12.0, "shortest_and_mean_A": [2.61, 2.71]}], "Bader_charge_of_the_electrode's_nearer_half_e_per_nm2": 15.39, "outermost_non-metals'_mean_Bader_charges_e": {"N": -1.88}, "search": "PET-MAD relaxed 192 structures, and DFT tried 3. In J/m² over the chosen one they had 0.00, 0.02, 0.14 in r²SCAN+rVV10, roughly, and 0.00, 0.16, 0.27 on PET-MAD."}}, "r²SCAN+rVV10_structure": {"formula": "N35Al24Ti12", "cell_A": [[0.0, 5.371, 0.0], [-4.651, 2.685, 0.0], [-0.549, 0.811, 31.255]], "atoms_x_y_z_A": "N -1.61 2.64 -5.77; N -0.03 5.34 -5.75; N -3.14 5.34 -5.75; Ti -0.02 3.54 -4.57; Ti -1.62 6.22 -4.56; Ti -3.14 3.55 -4.52; N -1.59 4.44 -3.38; N -0.04 1.76 -3.38; N -3.14 7.13 -3.37; Ti -1.59 2.68 -2.28; Ti -0.05 5.36 -2.28; Ti -3.15 5.36 -2.23; Al -0.05 3.57 0.00; Al -3.15 3.55 0.00; Al -1.59 6.25 0.00; N -3.15 5.35 0.60; N -1.59 2.67 0.62; N -0.04 5.35 0.63; Al -3.14 5.35 2.52; Al -0.04 5.35 2.53; Al -1.59 2.67 2.53; N -3.14 7.14 3.11; N -1.60 4.46 3.11; N -0.04 1.77 3.11; Al -3.14 7.14 5.01; Al -1.59 4.46 5.01; Al -0.04 1.77 5.01; N -0.04 5.35 5.58; N -1.59 2.66 5.58; N -3.14 5.35 5.59; Al -0.04 5.35 7.49; Al -3.14 5.35 7.49; Al -1.59 2.66 7.49; N -1.59 4.45 8.06; N -0.04 1.77 8.06; N -3.14 7.14 8.07; Al -1.59 4.46 9.96; Al -3.14 7.14 9.97; Al -0.04 1.77 9.97; N -3.14 5.35 10.54; N -0.04 5.35 10.55; N -1.59 2.67 10.55; Al -3.14 5.35 12.44; Al -0.04 5.35 12.45; Al -1.59 2.67 12.45; N -3.14 7.14 13.01; N -0.04 1.77 13.02; N -1.59 4.46 13.04; Al -3.14 7.13 14.91; Al -0.05 1.76 14.92; Al -1.59 4.47 14.95; N -1.60 2.67 15.49; N -0.01 5.34 15.50; N -3.17 5.35 15.51; Al -1.58 2.79 17.38; Al -4.62 7.98 17.40; Al -3.21 5.29 17.42; N -1.59 4.56 17.92; N -0.13 1.70 18.00; N -3.05 7.09 18.07; Ti -1.60 1.06 19.33; N -1.17 2.28 20.71; N -1.65 5.12 20.74; Ti -1.92 3.67 21.85; Ti -0.78 0.95 22.01; N -3.67 4.20 23.08; N -0.65 4.39 23.18; N -2.09 1.69 23.24; Ti -3.66 2.47 24.20; Ti -2.26 5.20 24.30; Ti -0.52 2.54 24.33"}}, "notes_on_the_results": {"doubts": ["With the film polarised downwards, the top electrode's plane 1, counted from the film, rearranged, with atoms 1.6 Å (rms) from its crystal's sites."]}, "run_times": ["r²SCAN+rVV10 relaxation of the film's bulk crystal in VASP (4 atoms): 126 s on 32 vCPUs (AMD EPYC).", "r²SCAN+rVV10, PBEsol, LDA, RPBE, TASK band edges of the film's bulk crystal in VASP (4 atoms): 22 s on 32 vCPUs (AMD EPYC).", "HSE06 band edges of the film's bulk crystal in VASP (4 atoms): 49 s on 32 vCPUs (AMD EPYC).", "r²SCAN+rVV10 Berry phases and PBEsol optical permittivity of the film's bulk crystal in VASP (4 atoms): 206 s on 32 vCPUs (Intel Xeon).", "r²SCAN+rVV10 relaxation of an electrode's bulk crystal in VASP (8 atoms): 752 s on 16 vCPUs (AMD EPYC).", "r²SCAN+rVV10 relaxation and single points of a molecule in VASP (2 atoms): 178 s on 16 vCPUs (AMD EPYC).", "search for an interface's structure with the learned potential PET-MAD, 4 runs (45 to 47 atoms): 168 to 217 s each on 32 vCPUs (AMD EPYC, Intel Xeon).", "first relaxation of a capacitor with the learned potential PET-MAD, 13 runs (57 to 71 atoms): 12 to 19 s each on 8 vCPUs (AMD EPYC, Intel Xeon).", "r²SCAN+rVV10 relaxation of a capacitor in VASP, with steps from PET-MAD, 13 runs (57 to 71 atoms): 474 to 1,459 s each on 32 vCPUs (AMD EPYC, Intel Xeon).", "r²SCAN+rVV10 single point of a capacitor in VASP, with Bader charges by critic2, 3 runs (69 to 71 atoms): 299 to 470 s each on 32 vCPUs (AMD EPYC, Intel Xeon).", "PBEsol, LDA, RPBE single points of a capacitor in VASP, 3 runs (69 to 71 atoms): 280 to 332 s each on 32 vCPUs (AMD EPYC, Intel Xeon).", "PBEsol single point of a capacitor in VASP, 3 runs (69 to 71 atoms): 293 to 363 s each on 32 vCPUs (AMD EPYC, Intel Xeon).", "r²SCAN+rVV10 single point of a capacitor with spin in VASP, 3 runs (69 to 71 atoms): 666 to 919 s each on 32 vCPUs (AMD EPYC, Intel Xeon).", "TASK single point of a capacitor in VASP, 3 runs (69 to 71 atoms): 312 to 398 s each on 32 vCPUs (AMD EPYC).", "r²SCAN+rVV10 band edges and Berry phase of a crystal that repeats the film's middle in VASP, 3 runs (4 atoms): 46 to 48 s each on 32 vCPUs (AMD EPYC, Intel Xeon)."]}